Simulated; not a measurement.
{"material": "amorphous Zr₅₁Ti₄₉ oxide", "nominal_atomic_percent": {"O": 66.67, "Ti": 16.33, "Zr": 17.0}, "how_its_cells_were_made": "The learned potential PET-MAD-S 1.6 cooled 6 melts of about 100 atoms (starting temperature 3400 to 4100 K) at 76 to 90 K/ps, with its pressure corrected to DFT's, to 45% of their starting temperature, and then to 300 K in a few ps. VASP, in r²SCAN+rVV10 without spin, then relaxed each glass's atoms and volume at 0 K. Springs kept the hot anions from pairing. So fast a quench leaves more disorder than a real glass has, and the composition may really crystallise or unmix.", "cell": "Number 3 of 6. One cell's values scatter about the glass's.", "atoms_in_the_cell": {"O": 68, "Ti": 17, "Zr": 17}, "structure": {"method": "A learned potential's quench, last relaxed in r²SCAN+rVV10 by our DFT code.", "cubic_cell_side_angstrom": 10.615, "positions_angstrom": {"O": [[0.33, 7.87, 5.14], [6.11, 0.57, 6.03], [8.7, 2.3, 5.68], [6.5, 1.06, 0.56], [9.74, 0.18, 4.39], [8.99, 10.33, 7.09], [1.4, 0.32, 8.66], [9.68, 4.91, 1.44], [1.2, 9.66, 3.0], [5.58, 8.07, 4.78], [2.25, 7.88, 8.44], [10.59, 6.37, 8.89], [2.71, 7.4, 3.19], [8.28, 5.92, 4.94], [0.65, 0.92, 0.97], [4.32, 7.61, 0.36], [4.26, 9.36, 2.53], [10.04, 2.07, 2.77], [7.8, 8.96, 9.5], [7.24, 6.76, 8.13], [3.95, 0.77, 7.71], [6.57, 2.33, 4.01], [1.49, 7.24, 0.88], [7.86, 3.02, 0.91], [6.03, 5.92, 5.96], [8.22, 4.0, 3.52], [6.12, 6.02, 10.19], [6.72, 1.62, 8.59], [6.42, 9.12, 1.0], [3.63, 1.65, 10.56], [10.56, 6.07, 3.54], [2.75, 9.85, 0.46], [9.04, 0.72, 9.92], [3.87, 4.94, 6.57], [4.28, 1.47, 2.47], [1.5, 3.84, 1.58], [1.28, 1.83, 5.01], [3.3, 10.36, 5.19], [3.74, 2.36, 5.41], [3.47, 5.32, 1.23], [8.97, 10.05, 1.71], [0.25, 4.08, 4.94], [9.5, 4.57, 7.2], [5.36, 3.66, 1.03], [5.16, 10.02, 9.59], [4.79, 3.63, 9.19], [1.88, 2.91, 7.33], [6.02, 8.97, 7.49], [8.18, 7.46, 2.71], [3.14, 7.39, 5.82], [4.6, 6.77, 8.25], [10.17, 1.97, 7.89], [6.73, 3.68, 6.72], [9.19, 7.68, 6.85], [0.95, 9.98, 6.2], [5.63, 4.59, 3.84], [1.35, 5.49, 6.76], [2.36, 5.08, 9.21], [6.45, 10.58, 3.37], [5.31, 6.87, 2.66], [7.14, 5.26, 1.74], [7.28, 4.06, 9.22], [10.36, 8.89, 9.29], [7.99, 9.07, 4.95], [8.67, 6.66, 10.41], [1.37, 2.73, 9.97], [2.78, 5.05, 3.97], [9.66, 3.84, 9.77]], "Ti": [[2.01, 0.81, 10.3], [1.02, 7.6, 9.67], [3.1, 8.3, 1.5], [10.05, 0.22, 8.51], [7.0, 4.35, 5.01], [10.26, 2.41, 4.6], [10.45, 0.12, 2.54], [8.93, 7.54, 8.84], [8.19, 4.99, 0.12], [9.85, 9.29, 5.76], [8.78, 5.81, 2.93], [5.25, 5.82, 1.17], [6.26, 2.69, 10.12], [7.83, 10.26, 0.3], [2.94, 6.47, 7.44], [5.59, 0.2, 7.89], [6.74, 3.37, 2.4]], "Zr": [[5.71, 5.07, 8.0], [2.26, 0.93, 6.69], [6.54, 8.57, 3.03], [10.44, 2.96, 0.87], [4.68, 1.01, 4.31], [3.16, 3.76, 10.57], [8.42, 2.97, 7.74], [1.59, 5.7, 2.39], [5.81, 8.08, 9.46], [2.12, 8.83, 4.66], [2.36, 3.82, 5.55], [4.46, 6.27, 4.54], [4.73, 0.11, 1.06], [10.22, 6.0, 5.7], [0.67, 4.16, 8.41], [7.67, 0.62, 4.87], [7.02, 7.72, 6.24]]}}, "density": {"method": "The volume that VASP's r²SCAN+rVV10 gave after the learned potential's quench.", "known_error": "It was 4% from the measured density (root mean square) in 45 oxide glasses and dense films.", "g_per_cm3": 4.79}, "thermal_conductivity": {"method": "Calculated by the harmonic theory of Allen and Feldman, in r²SCAN+rVV10 without spin, by our plane-wave PAW DFT code. That relaxed the cell's atoms again at its volume, to 0.003 eV/Å, and found its force constants by perturbation theory, at 500 eV and Γ. They were interpolated to 4×4×4 wavevectors, with the long-ranged forces of the Born charges. A mode's diffusivity sums its couplings to the others by the heat flux, and we gave that sum's delta function a Gaussian's standard deviation of 1.2 meV, which is four spacings of the lower half of the modes. The modes have Bose–Einstein statistics, and the structure is frozen at every temperature. Anharmonicity, the long free paths of sound waves, any electrons' heat and a film's interfaces are left out.", "known_error": "It usually reads low, and it failed its check on films. For about 55 bulk oxide glasses at room temperature, it gave a median 0.8 of the measured value, and 0.65 to 1.1 for eight in ten. About a quarter of those were measured as diffusivities, which we multiplied by our own heat capacities. For 19 oxide and nitride films the median was 0.8 too, but that range was 0.5 to 1.6, and it predicted the changes between one laboratory's films no better than assuming none. In–Zn and In–Ga–Zn oxides read 0.45 to 0.75, and no oxide of Hf or Zr could be checked. Other temperatures are nearly unchecked, and the cold values can be much lower still, as Si₃N₄'s was at 100 K.", "at_300_k_w_per_m_k": 1.1, "along_x_y_and_z_at_300_k_w_per_m_k": [1.09, 1.1, 1.11], "by_temperature_w_per_m_k": {"100 K": 0.491, "150 K": 0.722, "200 K": 0.892, "250 K": 1.01, "300 K": 1.1, "400 K": 1.21, "500 K": 1.27, "600 K": 1.31}}, "dielectric_response": {"method": "Perturbation theory in r²SCAN+rVV10 by our DFT code, on a shifted 2×2×2 mesh, with the ions' part from the harmonic modes at Γ. One soft mode can dominate that part in a cell.", "known_error": "These weren't themselves checked against measurements. In 356 oxide cells both constants were a median 2% above those of a method in VASP, whose static constant erred by about 25% against measured oxides. That one was 1.6 to 1.8 times too high for five of nine films with much La or Zr, and only 0.4 to 0.6 of the four highest measured constants, those of Nb₂O₅, SrTa₂O₆, LaLuO₃ and a bismuth borate.", "electronic_dielectric_constant": 5.18, "static_dielectric_constant": 27.9, "mean_born_charges_e": {"O": -2.61, "Ti": 5.0, "Zr": 5.44}}, "run_times": ["r²SCAN+rVV10 relaxation, perturbation theory with a field and Allen–Feldman sums in our DFT code (102 atoms): 694 s on 16 vCPUs (AMD EPYC)."]}